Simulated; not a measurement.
{"formula": "C28H28Br2N2O12", "space_group": "P-1", "property": "band gap", "method": {"name": "HSE06, without phonons or spin–orbit coupling, but for the values that name the coupling", "program": "dft", "known_error": ""}, "notes": ["Coordinates of k are in the reciprocal axes of the conventional cell."], "values": {"band_gap_eV": 3.08, "gap_type": "indirect", "valence_top_at": "zone-boundary point k = (0, 0.5, 0)", "conduction_bottom_at": "zone-boundary point k = (0.5, 0.5, 0)", "least_direct_gap_eV": 3.16, "least_direct_gap_at": "zone-boundary point k = (0, 0.5, 0)", "band_gap_with_spin_orbit_eV": 3.07}, "structure": {"cell": {"a": 6.655, "b": 8.31, "c": 13.493, "alpha": 73.98, "beta": 85.97, "gamma": 76.23}, "sites": [["C", "2i", -0.027, 0.3319, 0.1988], ["C", "2i", 0.0491, 0.7051, 0.696], ["C", "2i", 0.048, 0.4462, 0.9719], ["C", "2i", 0.0739, 0.4963, 0.8607], ["C", "2i", 0.1464, 0.3676, 0.8096], ["C", "2i", 0.1652, 0.4117, 0.7038], ["C", "2i", 0.2296, 0.7794, 0.3797], ["C", "2i", 0.2904, 0.8103, 0.193], ["C", "2i", 0.2982, 0.6998, 0.292], ["C", "2i", 0.3181, 0.8746, 0.0028], ["C", "2i", 0.3356, 0.7488, 0.1062], ["C", "2i", 0.3593, 0.5228, 0.3025], ["C", "2i", 0.3958, 0.5717, 0.1194], ["C", "2i", 0.4106, 0.4589, 0.217], ["H", "2i", -0.0184, 0.1657, 0.3545], ["H", "2i", 0.0253, 0.2269, 0.1635], ["H", "2i", 0.1103, 0.3108, 0.0084], ["H", "2i", 0.1287, 0.6131, 0.57], ["H", "2i", 0.0964, 0.1138, 0.5432], ["H", "2i", 0.1872, 0.2335, 0.8527], ["H", "2i", 0.2168, 0.3177, 0.6603], ["H", "2i", 0.2453, 0.9479, 0.1832], ["H", "2i", 0.2472, 0.9762, 0.4965], ["H", "2i", 0.316, -0.0161, 0.678], ["H", "2i", 0.3699, 0.8886, 0.8568], ["H", "2i", 0.4285, 0.5199, 0.0536], ["H", "2i", 0.46, 0.3215, 0.227], ["H", "2i", 0.5123, 0.0252, 0.7066], ["O", "2i", 0.1093, 0.7114, 0.4455], ["O", "2i", 0.21, 0.0119, 0.56], ["O", "2i", 0.2556, 0.029, 0.9909], ["O", "2i", 0.2882, 0.9133, 0.3778], ["O", "2i", 0.3764, 0.8016, 0.9264], ["O", "2i", 0.3841, -0.0061, 0.7378], ["N", "2i", 0.1166, 0.5774, 0.6502], ["Br", "2i", 0.3853, 0.3561, 0.4321]], "relaxed_in": "r²SCAN+rVV10", "starting_structure": "a measured one from the Crystallography Open Database"}, "ground_state": {"method": "r²SCAN+rVV10", "program": "dft", "energy_above_hull_meV_per_atom": 202, "band_gap_eV": 2.34, "magnetic_order": "none"}, "notes_on_the_results": {"notes": ["The gap with spin–orbit coupling is HSE06's, less the 0.01 eV that the coupling takes from the gap in r²SCAN on this structure.", "The remaining notes are on the crystal's structure and ground state.", "Its volume ends 8% smaller than in the measured structure from which it began. The calculation leaves out thermal and zero-point expansion."]}, "run_times": {"this_property": ["HSE06 single point with band energies (72 atoms, 18 k-points, bands at 7 k-points): 69 s on 32 vCPUs (Intel Xeon).", "r²SCAN single point, 2 runs (72 atoms): 23 s (18 k-points) and 39 s (64 k-points) on 16 vCPUs (Intel Xeon).", "r²SCAN single point with band energies, 3 runs (72 atoms, 18 k-points): from 8 s (bands at 15 k-points) to 64 s (bands at 93 k-points) on 16 vCPUs, summing to 1.9 min.", "r²SCAN+SOC single point with band energies (72 atoms, 18 k-points, with a search for the band edges over many further k-points): 1.7 min on 16 vCPUs (Intel Xeon).", "Together these used 1.9 vCPU-hours.", "Of these, the runs added for a study of the band edges with spin–orbit coupling (methods run: r²SCAN, r²SCAN+SOC) used 74 vCPU-minutes.", "A calculation may also rest on runs that weren't added for it."]}}